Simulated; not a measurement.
{"formula": "Sc6MgIn5", "space_group": "Immm", "property": "orbital make-up of the electronic states", "method": {"name": "r²SCAN, with Löwdin's projections of the states", "program": "our DFT code", "known_error": "In our tests on 61 crystals, our DFT code and VASP agreed within 0.05 eV on a centre and 1 point on a share nine times in ten, but another choice of orbitals often changes a share by 10 to 60% of itself, and typically moves a centre by 0.1 eV, or by 0.3 for an early metal's d and 0.7 for a metal's p."}, "notes": ["Our DFT code projects the states on free atoms' orbitals, made orthogonal by Löwdin's method, and our own script averages over energy, so counts and shares are approximate.", "A shell's centre is the mean energy of the middle 80% of its filled states, over all its element's atoms, and its marks are the means around their 10% and 90% points. Its count includes its share of the bonds, so a formally empty shell has one too.", "Energies are from the Fermi level, and states are counted down to −17 eV. A shell may have gaps between its marks, so its centre is a mean and needn't be a level. Weight in a distant band can pull a mark far out, and the centre too.", "Densities of states are of both spins, and are converged to about 5%, except beside narrow peaks and in dips. Those at the Fermi level are averaged over about 0.1 eV, so beside a steep edge they take in its tail.", "The rest of the states lies in shells that aren't named, such as most elements' outer s, or in no orbital, as between the atoms. Most metals' empty p shells aren't projected on, so their neighbours' counts and shares take in part of that weight.", "The d shell of Sc is wide enough to take in part of the neighbours' states, so its weight in the filled states and at the Fermi level can be too high.", "These states are calculated without spin–orbit coupling, which would split In 5p."], "values": {"filled_shells": {"Sc 3d": {"electrons_per_atom": 1.9, "centre_eV": -1.54, "lower_mark_eV": -4.7, "upper_mark_eV": -0.2}, "In 5s": {"electrons_per_atom": 1.2, "centre_eV": -6.1, "lower_mark_eV": -7.8, "upper_mark_eV": -3.3}, "In 5p": {"electrons_per_atom": 2.6, "centre_eV": -2.53, "lower_mark_eV": -5.7, "upper_mark_eV": -0.9}}, "states_at_the_fermi_level_per_eV_per_atom": 0.58, "mean_states_per_eV_per_atom_in_ranges_from_the_fermi_level": {"−1.5 to 0 eV": 0.56, "−0.3 to 0 eV": 0.66, "0 to 0.3 eV": 0.52, "0 to 1.5 eV": 1.15}, "shares_at_the_fermi_level_percent": {"Sc 3d": 81, "In 5p": 10, "In 5s": 1, "the rest": 8}, "states_at_the_fermi_level_per_eV_per_atom_of_its_element": {"Sc 3d": 0.95, "In 5s": 0.014, "In 5p": 0.14}}, "structure": {"cell": {"a": 5.016, "b": 7.071, "c": 15.093}, "sites": [["Sc", "4g", 0, 0.2568, 0], ["Sc", "8l", 0, 0.2473, 0.331], ["Mg", "2b", 0, 0.5, 0.5], ["In", "2c", 0.5, 0.5, 0], ["In", "4i", 0, 0, 0.1577], ["In", "4j", 0.5, 0, 0.3327]], "relaxed_in": "r²SCAN", "starting_structure": "a calculated one from the Alexandria database"}, "ground_state": {"method": "r²SCAN", "program": "our DFT code", "energy_above_hull_meV_per_atom": 28, "magnetic_order": "none"}, "notes_on_the_results": {"notes": ["Within 1.5 eV of the Fermi level the density of states, per eV and atom and averaged over about 0.1 eV, is highest (1.59) at +0.70 eV. Within 1.5 eV of the Fermi level it is lowest (0.47) at −0.60 eV.", "The remaining notes are on the crystal's structure and ground state.", "The crystal's relaxation began in space group C2/m with 12 atoms in the primitive cell, and ended within 0.03 Å of the higher symmetry of space group Immm."]}, "run_times": {"this_property": ["Our DFT code, r²SCAN single point with density of states (12 atoms, 288 k-points, 1,400-point k-mesh for the density of states): 51 s on 16 vCPUs (AMD EPYC)."]}}